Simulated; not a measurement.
{"formula": "LaNiO3", "space_group": "R-3c", "property": "plasma frequency and Fermi velocity", "method": {"name": "r²SCAN+U (U = 2.4 eV on Ni)", "program": "The DFT code and BoltzTraP2 26.3.1", "known_error": "In our tests on 28 metals, its plasma frequencies missed the measured ones by 13% in the median and were mostly too high, most of all in the magnets Fe and FeSn, at 1.7 and 2.6 times the measured."}, "notes": ["BoltzTraP2 interpolated the bands from 7202 irreducible k-points. The sums over the Fermi surface are at 300 K, without spin–orbit coupling. The plasma frequency is Drude's, unscreened. All electrons are taken to have one mean free path λ, which isn't calculated. Correlations that make electrons heavier are left out.", "These figures depend on the U, and this method can leave a real Mott insulator metallic.", "These are the figures of the magnetic order that is given, and can change much with that order.", "The remaining notes are on the crystal's structure and ground state.", "r²SCAN+U can choose the wrong magnetic order, or give one to a crystal that really has none."], "caution": "The crystal's structure or ground state is in some doubt; see the notes after the results.", "structure": {"cell": {"a": 5.482, "c": 13.121}, "sites": [["La", "6a", 0, 0, 0.25], ["Ni", "6b", 0, 0, 0], ["O", "18e", 0.4462, 0, 0.25]], "relaxed_in": "r²SCAN+U (U = 2.4 eV on Ni)", "starting_structure": "a calculated one from the Materials Project"}, "values": {"plasma_frequency_eV": 2.53, "rms_fermi_velocity_1e5_m_per_s": 4.57, "resistivity_times_mean_free_path_1e-16_ohm_m2": 38.5, "lowest_plasma_frequency_eV": 2.52, "highest_plasma_frequency_eV": 2.54, "resistivity_times_mean_free_path_along_best_axis_1e-16_ohm_m2": 38.5, "resistivity_times_mean_free_path_along_worst_axis_1e-16_ohm_m2": 38.7, "spin_polarisation_of_current_percent": 100}, "ground_state": {"method": "r²SCAN+U", "program": "dft", "energy_above_hull_meV_per_atom": 0, "magnetic_order": "ferromagnetic"}, "notes_on_the_results": {"notes": ["The plasma frequency is 2.54 eV in the ab plane and 2.52 along c, with a root mean square of 2.53.", "The resistivity times λ is 38.5 × 10⁻¹⁶ Ω m² in the ab plane and 38.7 along c, with a harmonic mean of 38.5.", "The mean plasma frequency is 2.53 eV for the majority spin and 0.00 eV for the minority spin, which add in squares. In these sums the two spins have 0.13 and 0.00 states per eV and atom. With one relaxation time, the current's spin polarisation is 100%, in favour of the majority spin.", "The remaining notes are on the crystal's structure and ground state.", "The crystal's relaxation began in space group P-1 with 10 atoms in the primitive cell, and ended within 0.03 Å of the higher symmetry of space group R-3c.", "The crystal comes out as a metal with its U, which suits insulators: a U favours moments, and an order of charges or orbitals that would open a gap can be missed."]}, "run_times": {"this_property": ["r²SCAN+U single point with band energies, 19 runs (10 atoms, 9×9×9 k-mesh, spin-polarised): from 33 s (bands at 365 k-points) to 60 s (bands at 801 k-points) on 16 vCPUs (AMD EPYC), summing to 14 min.", "BoltzTraP2, band interpolation and Boltzmann transport, 3 runs (10 atoms, 4 bands): from 4 s (365 irreducible k-points) to 28 s (2,457 irreducible k-points) on 4 vCPUs (AMD EPYC), summing to 37 s.", "BoltzTraP2, band interpolation and Boltzmann transport (10 atoms, 4 bands, 7,202 irreducible k-points): 1.9 min on 32 vCPUs (Intel Xeon).", "Together these used 4.8 vCPU-hours."]}}